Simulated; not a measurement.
{"material": "amorphous Ca₄₀Al₃₃Si₂₇ oxide", "nominal_atomic_percent": {"Al": 13.55, "Ca": 16.43, "O": 58.93, "Si": 11.09}, "how_its_cells_were_made": "The learned potential PET-MAD-S 1.6 cooled 6 melts of about 100 atoms (starting temperature 3300 to 4000 K) at 73 to 88 K/ps, with its pressure corrected to DFT's, to 45% of their starting temperature, and then to 300 K in a few ps. VASP, in r²SCAN+rVV10 without spin, then relaxed each glass's atoms and volume at 0 K. Springs kept the hot anions from pairing. So fast a quench leaves more disorder than a real glass has, and the composition may really crystallise or unmix.", "cell": "Number 4 of 6. One cell's values scatter about the glass's.", "atoms_in_the_cell": {"Al": 12, "Ca": 16, "O": 56, "Si": 11}, "structure": {"method": "A learned potential's quench, last relaxed in r²SCAN+rVV10 by our DFT code.", "cubic_cell_side_angstrom": 10.612, "positions_angstrom": {"Al": [[5.07, 1.52, 6.82], [6.12, 1.36, 3.06], [3.4, 9.5, 6.49], [3.21, 5.14, 3.81], [6.24, 9.47, 8.15], [8.13, 6.52, 8.19], [9.49, 9.66, 1.33], [4.28, 2.95, 0.05], [6.94, 4.12, 1.64], [8.82, 4.82, 10.14], [1.39, 10.53, 1.94], [5.44, 6.56, 2.5]], "Ca": [[9.61, 9.57, 8.0], [5.02, 6.6, 6.42], [6.42, 3.99, 4.95], [6.84, 7.83, 0.19], [9.15, 6.1, 2.78], [0.65, 0.53, 4.69], [8.01, 0.91, 5.7], [1.73, 7.66, 4.33], [1.22, 4.45, 1.31], [7.28, 1.32, 9.76], [2.63, 0.52, 8.85], [2.81, 7.79, 1.04], [9.48, 2.32, 2.24], [10.24, 3.32, 7.9], [4.01, 9.8, 3.65], [5.24, 5.6, 9.51]], "O": [[8.2, 3.3, 9.18], [4.82, 6.78, 0.86], [9.68, 9.71, 5.68], [1.33, 7.35, 9.69], [7.75, 8.19, 4.57], [6.97, 5.09, 7.46], [9.78, 2.26, 4.61], [6.96, 10.54, 3.73], [4.4, 1.26, 10.18], [8.08, 8.82, 1.95], [3.98, 9.75, 1.11], [6.09, 2.46, 7.99], [3.59, 6.78, 8.35], [0.26, 1.04, 8.57], [3.64, 3.86, 9.31], [10.29, 0.07, 2.48], [4.82, 10.33, 7.32], [10.16, 5.89, 0.48], [6.28, 0.72, 1.3], [2.06, 9.19, 2.79], [9.3, 0.28, 10.61], [3.07, 3.43, 3.92], [4.88, 5.66, 3.92], [4.39, 1.34, 2.97], [2.61, 10.61, 5.47], [3.86, 8.22, 5.44], [5.96, 9.82, 9.9], [2.41, 6.08, 2.55], [1.81, 1.39, 2.82], [8.47, 4.73, 4.46], [3.13, 3.08, 1.35], [7.6, 10.52, 7.81], [0.06, 4.51, 5.88], [9.57, 5.37, 8.58], [6.92, 2.89, 2.93], [8.87, 7.54, 6.86], [4.47, 4.44, 6.75], [0.13, 2.6, 0.16], [8.56, 3.95, 1.06], [3.47, 2.08, 7.38], [8.29, 2.94, 6.64], [6.47, 7.73, 8.15], [10.18, 7.36, 4.44], [1.16, 6.78, 7.12], [5.86, 1.72, 5.28], [0.03, 8.39, 0.99], [1.35, 0.22, 0.18], [7.47, 5.96, 9.89], [5.73, 8.28, 2.95], [5.76, 3.74, 0.42], [10.61, 4.21, 3.15], [9.18, 7.95, 9.52], [2.3, 9.04, 7.87], [6.97, 5.8, 2.19], [1.88, 4.21, 7.5], [2.39, 5.68, 5.26]], "Si": [[7.14, 8.99, 3.3], [0.09, 1.11, 10.19], [1.36, 5.32, 6.41], [3.13, 2.32, 2.8], [9.18, 8.15, 5.41], [10.41, 7.33, 10.37], [3.45, 3.68, 7.69], [2.16, 7.44, 8.25], [9.84, 3.91, 4.58], [7.34, 3.53, 7.79], [5.09, 0.03, 0.43]]}}, "density": {"method": "The volume that VASP's r²SCAN+rVV10 gave after the learned potential's quench.", "known_error": "It was 4% from the measured density (root mean square) in 45 oxide glasses and dense films.", "g_per_cm3": 3.01}, "thermal_conductivity": {"method": "Calculated by the harmonic theory of Allen and Feldman, in r²SCAN+rVV10 without spin, by our plane-wave PAW DFT code. That relaxed the cell's atoms again at its volume, to 0.003 eV/Å, and found its force constants by perturbation theory, at 500 eV and Γ. They were interpolated to 4×4×4 wavevectors, with the long-ranged forces of the Born charges. A mode's diffusivity sums its couplings to the others by the heat flux, and we gave that sum's delta function a Gaussian's standard deviation of 1.3 meV, which is four spacings of the lower half of the modes. The modes have Bose–Einstein statistics, and the structure is frozen at every temperature. Anharmonicity, the long free paths of sound waves, any electrons' heat and a film's interfaces are left out.", "known_error": "It usually reads low, and it failed its check on films. For about 55 bulk oxide glasses at room temperature, it gave a median 0.8 of the measured value, and 0.65 to 1.1 for eight in ten. About a quarter of those were measured as diffusivities, which we multiplied by our own heat capacities. For 19 oxide and nitride films the median was 0.8 too, but that range was 0.5 to 1.6, and it predicted the changes between one laboratory's films no better than assuming none. In–Zn and In–Ga–Zn oxides read 0.45 to 0.75, and no oxide of Hf or Zr could be checked. Other temperatures are nearly unchecked, and the cold values can be much lower still, as Si₃N₄'s was at 100 K.", "cautions": ["Some of these results are doubtful; see the notes after them."], "at_300_k_w_per_m_k": 1.07, "along_x_y_and_z_at_300_k_w_per_m_k": [0.971, 1.09, 1.15], "by_temperature_w_per_m_k": {"100 K": 0.577, "150 K": 0.787, "200 K": 0.921, "250 K": 1.01, "300 K": 1.07, "400 K": 1.15, "500 K": 1.19, "600 K": 1.22}, "notes_on_the_results": {"cautions": ["In this cell, some interpolated modes away from Γ are imaginary, and are left out.", "In this cell, halving or doubling the Gaussian changes the value at 300 K by 15%.", "In this cell, halving or doubling the Gaussian changes the value at 100 K by 28%."]}}, "dielectric_response": {"method": "Perturbation theory in r²SCAN+rVV10 by our DFT code, on a shifted 2×2×2 mesh, with the ions' part from the harmonic modes at Γ. One soft mode can dominate that part in a cell.", "known_error": "These weren't themselves checked against measurements. In 356 oxide cells both constants were a median 2% above those of a method in VASP, whose static constant erred by about 25% against measured oxides. That one was 1.6 to 1.8 times too high for five of nine films with much La or Zr, and only 0.4 to 0.6 of the four highest measured constants, those of Nb₂O₅, SrTa₂O₆, LaLuO₃ and a bismuth borate.", "electronic_dielectric_constant": 2.85, "static_dielectric_constant": 13.4, "mean_born_charges_e": {"Al": 2.66, "Ca": 2.36, "O": -1.85, "Si": 3.1}}, "run_times": ["r²SCAN+rVV10 relaxation, perturbation theory with a field and Allen–Feldman sums in our DFT code (95 atoms): 338 s on 16 vCPUs (AMD EPYC)."]}